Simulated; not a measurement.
{"formula": "Sr2Zn7Ga", "space_group": "P-4m2", "property": "relaxed structure and formation energy", "method": {"name": "r²SCAN", "program": "dft", "known_error": "On alloys and other crystals with few anions or none in our tests, it missed measured formation enthalpies by 0.05 eV per atom and volumes by 1.5% on average. Its competing phases and elements may have used any of our builds. Put on one zero, their energies agreed within 0.13 meV per atom in nine of ten, but about one magnetic run in fifty ended in another state."}, "notes": ["A learned potential took the relaxation's first steps, and DFT finished it. No distortion of lower symmetry was looked for, except any that an order of spins or orbitals brings, so the crystal may be unstable against one.", "The hull is built from a list of measured and predicted phases of these elements, in the same method. Most of those were relaxed by a learned potential and then loosely by DFT, which in a few left the potential's cell as it was.", "The states at the Fermi level are averaged over about 0.1 eV.", "A label such as Zn1 counts that element's sites, in the structure's order.", "The formation energy is relative to fcc Sr (ferromagnetic in r²SCAN, unlike the real metal; the moments lower that metal by about 8 meV per Sr atom), hcp Zn and α-Ga.", "Our list of phases has no other structure of this formula, so none was compared."], "structure": {"cell": {"a": 4.324, "c": 10.713}, "sites": [["Sr", "2g", 0, 0.5, 0.2501], ["Zn", "1a", 0, 0, 0], ["Zn", "1b", 0.5, 0.5, 0], ["Zn", "1c", 0.5, 0.5, 0.5], ["Zn", "2g", 0, 0.5, 0.632], ["Zn", "2g", 0, 0.5, 0.8723], ["Ga", "1d", 0, 0, 0.5]], "relaxed_in": "r²SCAN", "before_relaxation": {"source": "a calculated one from the Alexandria database", "space_group": "P-4m2", "cell": {"a": 4.365, "c": 10.864}, "sites": [["Sr", "2g", 0, 0.5, 0.2502], ["Zn", "1a", 0, 0, 0], ["Zn", "1b", 0.5, 0.5, 0], ["Zn", "1c", 0.5, 0.5, 0.5], ["Zn", "2g", 0, 0.5, 0.632], ["Zn", "2g", 0, 0.5, 0.8693], ["Ga", "1d", 0, 0, 0.5]]}}, "values": {"formation_energy_eV_per_atom": -0.277, "energy_above_hull_meV_per_atom": 33, "cohesive_energy_eV_per_atom": 1.95, "band_gap_eV": 0.0, "states_at_fermi_level_per_eV_per_atom": 0.44, "unenhanced_sommerfeld_coefficient_mJ_per_K2_per_mol_of_atoms": 1.04, "density_g_per_cm3": 5.83, "volume_Å3_per_atom": 20.03, "magnetic_order": "none", "dimensions_of_bonding": 3, "is_polar": false, "nearest_neighbours_Å": {"Zn–Zn": 2.56, "Zn–Ga": 2.58, "Sr–Zn": 3.31}, "neighbours": {"Sr": "14 Zn (4 at 3.31, 4 at 3.33 and 6 at 3.44 Å) and 2 Ga at 3.44 Å", "Zn1 and Zn2": "8 Zn (4 at 2.56 and 4 at 3.06 Å) and 4 Sr at 3.44 Å [distorted cuboctahedron]", "Zn3": "4 Zn at 2.58 Å, 4 Ga at 3.06 Å and 4 Sr at 3.44 Å [distorted cuboctahedron]", "Zn4": "3 Zn at 2.58 Å, 2 Ga at 2.58 Å and 4 Sr at 3.31 Å", "Zn5": "5 Zn (4 at 2.56 and 1 at 2.58 Å) and 4 Sr at 3.33 Å", "Ga": "8 Zn (4 at 2.58 and 4 at 3.06 Å) and 4 Sr at 3.44 Å [distorted cuboctahedron]"}, "lowest_mixture_of_other_formulas": [{"formula": "SrZn5", "space_group": "Pnma", "share_of_atoms": 0.8, "formation_energy_eV_per_atom": -0.26, "structure_is_from": "the Materials Project"}, {"formula": "SrGa2", "space_group": "P6/mmm", "share_of_atoms": 0.1, "formation_energy_eV_per_atom": -0.602, "structure_is_from": "the Materials Project"}, {"formula": "SrZnGa", "space_group": "Imm2", "share_of_atoms": 0.1, "formation_energy_eV_per_atom": -0.426, "structure_is_from": "OQMD"}], "energy_above_that_mixture_meV_per_atom": 33}, "notes_on_the_results": {"notes": ["The relaxed crystal is itself among the listed phases, one from Alexandria.", "No lower state came from starting with parallel spins."]}, "run_times": {"relaxation_and_ground_state": ["The learned potential PET-MAD, first guess at the structure, which DFT may not use (10 atoms): 14 s on 4 vCPUs (Intel Xeon).", "r²SCAN single point, 5 runs (10 atoms): from 13 s (192 k-points, light settings) to 26 s (432 k-points) on 4 vCPUs (AMD EPYC), summing to 99 s.", "r²SCAN relaxation, 2 runs (10 atoms): 9 s (432 k-points, 4 steps) and 12 s (196 k-points, 6 steps) on 16 vCPUs (AMD EPYC).", "r²SCAN single point with band energies (10 atoms, 256 k-points, bands at 121 k-points): 17 s on 16 vCPUs (AMD EPYC).", "Together these used 18 vCPU-minutes."]}}